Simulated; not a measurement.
{"step": "Ru(C2H5)* + O* → Ru(C2H4)* + OH*", "face": "Ru(10-11)", "about": "Part of a network of reactions for the thermal atomic layer deposition of Ru on itself. The slab was cut from the crystal at rev-vdW-DF2's lattice (a = 2.711, c = 4.276 Å), and is 6.5 Å thick, with its lowest 50% of atoms held. In rev-vdW-DF2 its surface energy is 10% above that of the lowest face that was tried, (0001). In rev-vdW-DF2's tests of this slab with Cl, CO and an adatom, a finer k-mesh than the energies' moved an energy of adsorption by up to 0.02 eV (1.0%), a wider cell (where the site was the same) by 0.008 eV (0.4%), and more held layers by 0.09 eV (4.8%), where the percentages are of those energies' mean size.", "method": "Plane-wave PAW DFT in our DFT code. rev-vdW-DF2 made the structures and vibrations, from starts that learned potentials proposed, and r²SCAN+rVV10, optB88-vdW and RPBE are single points on those structures. optB88-vdW is close kin to rev-vdW-DF2, so their agreement shows little, and RPBE has no dispersion, so it binds large fragments too weakly. A star marks what is adsorbed. Each fragment is alone in its cell on a clean face, where a film that grows is crowded and rough. Energies are electronic, with no zero-point energy unless they say so. The slab is Ru56, with its lowest 28 atoms held, in a cell of 0.93 nm² by 25 Å, with a dipole correction. Its k-mesh is 2×2 shifted for structures and 3×3 for energies, which are extrapolated from a Gaussian smearing of 0.2 eV. Each energy had a search for lower electronic states. rev-vdW-DF2's also tested for a magnet, and the other methods have spin only where it found one. Wavenumbers are with the slab held still, so by the reduced mass the stretch of a bond to one of its atoms is too low, by up to about half where that atom is much the lighter. Reactants and products are each at their lowest found, and apart, from runs that aren't among those timed here. Atoms count as bonded within 1.22 times the sum of their covalent radii plus 0.1 Å, and hollows of different stacking aren't told apart.", "search": "The learned potential PET-MAD began 18 scans and 40 guesses with the bonds half made, and refined the lowest, which it also tried at 24 other places. Another learned potential climbed from 32 copies of the lowest tops. DFT tried 2 of the lowest paths, and a lower one may exist. Moves between sites and conformers are taken to be faster than the step. One calculator jumped between all these structures, which is the likely cause of any warning on its trajectory's energy.", "known_errors": ["Against 15 barriers of small molecules on Ru, Rh, Ir and NiAl, derived from measurements (three are those of functionals that match molecular beams, one of them RPBE), the mean absolute error was 0.41 eV (46% of the mean size) in rev-vdW-DF2, 0.50 (55%) in r²SCAN+rVV10, 0.35 (39%) in optB88-vdW and 0.16 (18%) in RPBE. On average rev-vdW-DF2 put the 7 from the gas 0.56 eV (77%) too low, the 5 splittings on the surface 0.29 eV (31%) too low and the 3 recombinations 0.28 eV (22%) too high. In rev-vdW-DF2, 29 differences between them of over 0.2 eV (0.87 on average) were 58% off, and 86% had the right sign. So rev-vdW-DF2 missed our pass mark (0.2 eV and 25%, with differences under 50% off and 85% right in sign). RPBE met it. Trends between faces are barely tested. No measured case had a halogen, a precursor or a large ligand, or was on Mo or a silicide.", "In all 26 whole reactions that were checked against tabulated enthalpies (of metal halides, carbonyls and RuO₄), all four methods put the way from the gaseous precursor to the film too far uphill, by a mean 1.6 to 1.9 eV a molecule (47% to 57% of the mean size). Their spread doesn't show this error, and how it's shared among the steps is unknown.", "A random 162 steps were searched again on PET-MAD alone, about three times as hard and from another seed. In rev-vdW-DF2 its top was over 0.1 eV lower (about 14% of a typical barrier) in 24, and that much higher in 11. Only 10 of the lower ones were converged saddles that lead to the products, and those were at most 0.5 eV lower.", "As a test of the program alone, VASP made r²SCAN+rVV10 single points on the same structures for 1099 steps of smaller fragments without spin. Its barriers differed from our DFT code's by a mean 0.004 eV (0.6% of their mean size), and by at most 0.03."], "outcome": "The top is a saddle that was converged on DFT's forces, with a negative curvature along its mode. DFT relaxations from its two sides gave the structures before and after it. Those could stop at 0.05 eV/Å, so either may be a shelf and no true minimum.", "top_above_the_reactants_eV": {"rev-vdW-DF2": 0.97, "r²SCAN+rVV10": 0.98, "optB88-vdW": 1.05, "RPBE": 1.23, "range": "0.26 eV, 25% of their mean size (0.08 eV without RPBE)"}, "reaction_energy_eV": {"rev-vdW-DF2": 0.27, "r²SCAN+rVV10": 0.18, "optB88-vdW": 0.31, "RPBE": 0.5, "range": "0.32 eV, 102% of their mean size (0.13 eV without RPBE)", "signs": "agree"}, "rates": {"about": "By transition-state theory, at kT/h over the highest in free energy of the top and the two sides, with no tunnelling, diffusion or count of equivalent paths. Where two fragments meet, a constant is per site, and is to be multiplied by both coverages. The adsorbate's atoms vibrate harmonically on a rigid slab, with imaginary modes and those under 50 cm⁻¹ raised to that, which understates the entropy of what is loosely bound.", "°C": [200, 300, 400], "forward": {"rev-vdW-DF2_zero_point_change_to_the_top_eV": -0.14, "rev-vdW-DF2_prefactor_over_the_top_at_300_°C_per_s": "6.7e+11", "log10_rate_constant_per_s": {"rev-vdW-DF2": [3.0, 4.6, 5.7], "r²SCAN+rVV10": [2.9, 4.5, 5.6], "optB88-vdW": [2.2, 3.9, 5.1], "RPBE": [0.2, 2.3, 3.7], "range": [2.8, 2.3, 2.0], "range_without_RPBE": [0.8, 0.7, 0.6]}}, "backward": {"rev-vdW-DF2_zero_point_change_to_the_top_eV": -0.13, "rev-vdW-DF2_prefactor_over_the_top_at_300_°C_per_s": "1.7e+12", "log10_rate_constant_per_s": {"rev-vdW-DF2": [6.2, 7.3, 8.0], "r²SCAN+rVV10": [5.2, 6.4, 7.3], "optB88-vdW": [5.8, 6.9, 7.7], "RPBE": [5.8, 7.0, 7.7], "range": [1.0, 0.9, 0.7], "range_without_RPBE": [1.0, 0.9, 0.7]}}}, "in_rev-vdW-DF2": {"apart": {"Ru(C2H5)*": "Ru to 4 Ru", "O*": "O to 3 Ru", "Ru(C2H4)*": "Ru to 4 Ru", "OH*": "O to 3 Ru"}, "along_the_path": {"before": {"eV_against_the_top_on_the_structures_mesh": -0.73, "parting_C5–H8_Å": 1.15, "forming_H8–O9_Å": 2.32, "bonded": "Ru to 4 Ru; O to 3 Ru"}, "top": {"eV_against_the_top_on_the_structures_mesh": 0.0, "parting_C5–H8_Å": 1.5, "forming_H8–O9_Å": 1.2, "bonded": "Ru to 4 Ru; O to 3 Ru"}, "after": {"eV_against_the_top_on_the_structures_mesh": -0.18, "parting_C5–H8_Å": 2.39, "forming_H8–O9_Å": 0.98, "bonded": "Ru to 4 Ru; O to 3 Ru"}}, "at_the_top": {"bonds_to_the_slab_Å": {"Ru1–Ru(s)": [2.39, 2.42, 2.66, 2.67], "O9–Ru(s)": [2.07, 2.08, 2.13]}, "own_bonds_Å": {"Ru1–C2": 2.06, "C2–H3": 1.1, "C2–H4": 1.1, "Ru1–C5": 2.33, "C2–C5": 1.45, "C5–H6": 1.1, "C5–H7": 1.1, "H8–O9": 1.2}, "bader_charge_e": -0.62, "bader_charges_e": {"Ru1": 0.19, "C2": -0.18, "H3": 0.04, "H4": 0.04, "C5": -0.25, "H6": 0.04, "H7": 0.04, "H8": 0.43, "O9": -0.97}, "work_function_eV": {"clean": 5.2, "with_it": 4.63}, "d_band_centre_of_the_bonded_atoms_when_clean_eV": -1.38, "largest_move_of_a_slab_atom_Å": 0.12, "wavenumbers_cm-1": "1249i 53 98 124 157 162 213 289 326 371 494 550 577 682 778 833 931 1074 1104 1228 1268 1386 1426 2975 2986 3051 3071", "structure_Å": "Ru1 0.00 0.00 1.54; C2 -0.02 0.07 3.60; H3 -0.16 1.12 3.89; H4 -0.78 -0.61 3.99; C5 1.34 -0.42 3.41; H6 1.52 -1.45 3.76; H7 2.15 0.27 3.64; H8 2.00 -0.85 2.13; O9 2.82 -1.30 1.36; Ru(s) 1.43 1.37 -0.24; Ru(s) 1.48 -1.35 -0.23; Ru(s) -1.21 1.48 0.05; Ru(s) -1.20 -1.45 0.06; Ru(s) 3.71 0.01 0.03; Ru(s) 3.68 -2.72 0.04"}}, "run_times": ["a search for a fragment's poses with the learned potential PET-MAD (64 atoms): 526 s on 16 vCPUs (Intel Xeon).", "a search for a step's saddles with the learned potential PET-MAD (65 atoms): 1,084 s on 16 vCPUs (Intel Xeon).", "rev-vdW-DF2 search for a saddle and its ends in our DFT code, with the learned potential PET-MAD choosing the steps (65 atoms): 1,217 s on 16 vCPUs (Intel Xeon).", "rev-vdW-DF2 relaxation of a slab in our DFT code (56 atoms): 27 s on 16 vCPUs (AMD EPYC).", "rev-vdW-DF2 single point on a slab in our DFT code, with a search for lower electronic states, 3 runs (56 to 65 atoms): 19 to 423 s each on 16 vCPUs (AMD EPYC, Intel Xeon).", "r²SCAN+rVV10 single point on a slab in our DFT code, with a search for lower electronic states, 2 runs (56 to 65 atoms): 107 to 134 s each on 16 vCPUs (AMD EPYC).", "optB88-vdW single point on a slab in our DFT code, with a search for lower electronic states, 2 runs (56 to 65 atoms): 68 to 139 s each on 16 vCPUs (Intel Xeon).", "RPBE single point on a slab in our DFT code, with a search for lower electronic states, 2 runs (56 to 65 atoms): 29 to 72 s each on 16 vCPUs (AMD EPYC).", "searches for saddles and their ends with a learned potential, and not DFT (65 atoms): 14 s on one shared H100.", "rev-vdW-DF2 force constants of an adsorbate by finite differences in our DFT code, 2 runs (65 atoms): 299 to 429 s each on 16 vCPUs (AMD EPYC)."]}